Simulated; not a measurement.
{"formula": "Nb2VGe6", "space_group": "C222", "property": "orbital make-up of the electronic states", "method": {"name": "r²SCAN, with Löwdin's projections of the states", "program": "our DFT code", "known_error": "In our tests on 61 crystals, our DFT code and VASP agreed within 0.05 eV on a centre and 1 point on a share nine times in ten, but another choice of orbitals often changes a share by 10 to 60% of itself, and typically moves a centre by 0.1 eV, or by 0.3 for an early metal's d and 0.7 for a metal's p."}, "notes": ["Our DFT code projects the states on free atoms' orbitals, made orthogonal by Löwdin's method, and our own script averages over energy, so counts and shares are approximate.", "A shell's centre is the mean energy of the middle 80% of its filled states, over all its element's atoms, and its marks are the means around their 10% and 90% points. Its count includes its share of the bonds, so a formally empty shell has one too.", "Energies are from the Fermi level, and states are counted down to −17 eV. A shell may have gaps between its marks, so its centre is a mean and needn't be a level. Weight in a distant band can pull a mark far out, and the centre too.", "Densities of states are of both spins, and are converged to about 5%, except beside narrow peaks and in dips. Those at the Fermi level are averaged over about 0.1 eV, so beside a steep edge they take in its tail.", "The rest of the states lies in shells that aren't named, such as most elements' outer s, or in no orbital, as between the atoms. Most metals' empty p shells aren't projected on, so their neighbours' counts and shares take in part of that weight.", "The remaining notes are on the crystal's structure and ground state.", "r²SCAN can give a metal moments that are too large, or that the real one lacks, and can choose the wrong order."], "structure": {"cell": {"a": 4.9, "b": 8.571, "c": 6.714}, "sites": [["Nb", "4k", 0.25, 0.25, 0.665], ["V", "2a", 0, 0, 0], ["Ge", "4g", 0, 0.3371, 0], ["Ge", "8l", 0.2505, 0.0802, 0.3282]], "relaxed_in": "r²SCAN", "starting_structure": "a calculated one from the Alexandria database"}, "values": {"filled_shells": {"Nb 4d": {"electrons_per_atom": 4.5, "centre_eV": -2.66, "lower_mark_eV": -7.4, "upper_mark_eV": -0.7}, "V 3d": {"electrons_per_atom": 4.0, "centre_eV": -1.73, "lower_mark_eV": -4.8, "upper_mark_eV": -0.4}, "Ge 4s": {"electrons_per_atom": 1.3, "centre_eV": -8.82, "lower_mark_eV": -12.3, "upper_mark_eV": -3.4}, "Ge 4p": {"electrons_per_atom": 2.6, "centre_eV": -4.09, "lower_mark_eV": -9.7, "upper_mark_eV": -1.5}}, "states_at_the_fermi_level_per_eV_per_atom": 0.37, "mean_states_per_eV_per_atom_in_ranges_from_the_fermi_level": {"−1.5 to 0 eV": 0.43, "−0.3 to 0 eV": 0.39, "0 to 0.3 eV": 0.35, "0 to 1.5 eV": 0.43}, "shares_at_the_fermi_level_percent": {"Nb 4d": 41, "V 3d": 33, "Ge 4p": 19, "Ge 4s": 4, "the rest": 2}, "states_at_the_fermi_level_per_eV_per_atom_of_its_element": {"Nb 4d": 0.68, "V 3d": 1.1, "Ge 4s": 0.021, "Ge 4p": 0.11}}, "ground_state": {"method": "r²SCAN", "program": "our DFT code", "energy_above_hull_meV_per_atom": 43, "magnetic_order": "antiferromagnetic"}, "notes_on_the_results": {"notes": ["Within 1.5 eV of the Fermi level the density of states, per eV and atom and averaged over about 0.1 eV, is highest (0.75) at the lower end of that range. Within 1.5 eV of the Fermi level it is lowest (0.26) at −0.40 eV."]}, "run_times": {"this_property": ["Our DFT code, r²SCAN single point with density of states (18 atoms, 168 k-points, 1,120-point k-mesh for the density of states, spin-polarised): 2.5 min on 16 vCPUs (AMD EPYC)."]}}